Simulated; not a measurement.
{"formula": "PbEr2S4", "space_group": "Pnma", "property": "Bader charges", "method": {"name": "r²SCAN, with Bader's analysis of the density", "program": "our DFT code", "known_error": "In our tests on ten compounds of lanthanides with 4f in the core, our DFT code's charge on the lanthanide was 0.03 to 0.08 e higher than VASP's, and no other element's differed by more."}, "notes": ["A Bader charge is not an oxidation state: in a salt it's usually smaller, and in an alloy it also counts how the atoms share the space.", "Our own script averages the atoms' charges, and gives any maximum of the density on a bond between two like atoms of a non-metal or metalloid to those atoms.", "The values leave out spin–orbit coupling.", "The remaining notes are on the crystal's structure and ground state.", "Er is calculated as trivalent, with its 4f electrons held in the core, so their moment and levels are left out. Its PAW file is pslibrary's, regenerated with an added f projector that was set by agreement with VASP.", "The gap in r²SCAN is usually too narrow, but the 4f levels that are left out, above all Pr's and Tb's, can really lie inside a wide gap, and make the real one narrower still.", "With spin–orbit coupling a gap in r²SCAN is usually too narrow, so it needn't be nearer the real one than the gap without.", "The ground state's values with spin–orbit coupling are our DFT code's without it, plus the changes that VASP finds in r²SCAN, since our DFT code can't add it with our PAW files that hold 4f electrons in the core."], "caution": "The crystal's structure or ground state is in some doubt; see the notes after the results.", "structure": {"cell": {"a": 11.982, "b": 3.939, "c": 14.298}, "sites": [["Pb", "4c", 0.2251, 0.25, 0.163], ["Er", "4c", 0.0607, 0.25, 0.3907], ["Er", "4c", 0.0835, 0.25, 0.8994], ["S", "4c", 0.0878, 0.25, 0.5766], ["S", "4c", 0.2942, 0.25, 0.8306], ["S", "4c", 0.3734, 0.25, 0.527], ["S", "4c", 0.4827, 0.25, 0.2876]], "relaxed_in": "r²SCAN", "starting_structure": "a calculated one from the Materials Project"}, "values": {"mean_charges_e": {"Pb": 1.16, "Er": 1.98, "S": -1.28}, "mean_basin_volumes_Å3": {"Pb": 24.0, "Er": 14.8, "S": 28.8}}, "ground_state": {"method": "r²SCAN", "program": "our DFT code", "energy_above_hull_meV_per_atom": 0, "magnetic_order_without_4f_moments": "none"}, "notes_on_the_results": {"notes": ["The remaining notes are on the crystal's structure and ground state.", "The ground state's band edges weren't searched for again with spin–orbit coupling, so its gap with that may be too wide."]}, "run_times": {"this_property": ["Our DFT code, r²SCAN single point with Bader charges (28 atoms, 56 k-points): 27 s on 16 vCPUs (AMD EPYC)."]}}